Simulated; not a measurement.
{"formula": "SrMn2As2", "space_group": "P-3m1", "property": "sound speeds, the Debye temperature, and rough estimates of the thermal conductivity", "method": {"name": "Christoffel's equation for sound, starting from the crystal as relaxed in r²SCAN", "program": "dft", "run_in": "r²SCAN", "by_quantity": ["Debye temperature, longitudinal speed of sound, transverse speed of sound: r²SCAN, from the elastic constants"], "in_general": "The elastic constants, from strained cells in the ground state's own method, give the speeds and the Debye temperature. Cahill's model gives the conductivity of a glass, and Slack's formula a rough one for the crystal, with no scattering calculated and the anharmonicity guessed from Poisson's ratio. In our test on 51 measured crystals, with r²SCAN's elastic constants, Slack's was typically off by a factor of 2.6, either way. The ground state's own program gives the stresses. Our own scripts fit the elastic constants to them, and apply the published formulas."}, "values": {"longitudinal_sound_speed_of_a_polycrystal_in_km/s": 4.65, "shear_sound_speed_of_a_polycrystal_in_km/s": 2.79, "Debye_mean_of_the_sound_speeds_in_km/s": 3.08, "highest_sound_speed_in_any_direction_in_km/s": 4.92, "lowest_sound_speed_in_any_direction_in_km/s": 2.47, "acoustic_impedance_of_a_polycrystal_in_MRayl": 23.1, "Debye_temperature_from_the_elastic_constants_in_K": 321, "least_lattice_thermal_conductivity_at_300_K_by_Cahill's_model_in_W/(m_K)": 0.65, "lattice_thermal_conductivity_at_300_K_by_Slack's_formula_in_W/(m_K)": 13.2}, "structure": {"cell": {"a": 4.293, "c": 7.276}, "sites": [["Sr", "1a", 0, 0, 0], ["Mn", "2d", "1/3", "2/3", 0.3832], ["As", "2d", "1/3", "2/3", 0.729]], "relaxed_in": "r²SCAN", "starting_structure": "a calculated one from the Materials Project"}, "notes_on_the_results": {"notes": ["Sound, from the elastic constants by the DFT code's r²SCAN: in a polycrystal 4.65 km/s lengthwise and 2.79 in shear, from a bulk modulus of 55.9 GPa, a shear modulus of 38.8 GPa and a density of 4.97 g/cm³. Its acoustic impedance is 23.1 MRayl.", "The three waves' speeds in km/s are 4.64, 3.11 and 2.47 along a; 4.69, 2.89 and 2.89 along c. Over all directions they range from 2.47 to 4.92.", "Debye temperature: 321 K, from a mean speed of 3.08 km/s, which is over the single crystal's directions and weights the slowest waves most.", "Cahill's model gives 0.65 W/(m K) at 300 K for the conductivity that its lattice would have as a glass, which is roughly the least that it could have.", "Slack's formula gives 13 W/(m K) at 300 K, for 5 atoms in the primitive cell and a Grüneisen parameter of 1.36, which is only guessed from Poisson's ratio, 0.22. No scattering of phonons was calculated."]}, "run_times": {"this_calculation": ["r²SCAN relaxation in a fixed cell for the elastic constants, 5 runs (5 atoms, 2,560 k-points, spin-polarised): from 76 s (1 step) to 9.3 min (4 steps) on 16 vCPUs, summing to 21 min."]}}